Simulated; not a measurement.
{"formula": "Y4Au3Ge", "space_group": "Pmm2", "property": "electric field gradients and quadrupole couplings", "method": {"name": "r²SCAN", "program": "dft", "known_error": "These runs use's own PAW data, which differ from the ground state's."}, "notes": ["The gradients are for atoms at rest. Vzz is the tensor's principal value of largest size. A coupling is the size of eQVzz/h, for the isotope's tabulated quadrupole moment Q (Stone, IAEA, INDC(NDS)-0833, 2021). A site's number counts its element's sites in the structure's order.", "Spin–orbit coupling is left out, which can move the gradients at and beside Au. In our tests it moved some heavy elements' by next to nothing, and Bi's in Bi₂Se₃ by over half."], "caution": "Some of these results are doubtful; see the notes after them.", "values": {"sites": {"Y1": {"Vzz_1e21_V_per_m2": 1.03, "asymmetry": 0.94}, "Y2": {"Vzz_1e21_V_per_m2": 1.63, "asymmetry": 0.1}, "Y3": {"Vzz_1e21_V_per_m2": 2.02, "asymmetry": 0.72}, "Y4": {"Vzz_1e21_V_per_m2": -1.57, "asymmetry": 0.16}, "Au1": {"Vzz_1e21_V_per_m2": 20.1, "asymmetry": 0.83, "Vzz_axis": "along a", "isotope": "197Au", "quadrupole_coupling_size_MHz": 266, "highest_NQR_line_MHz": 148}, "Au2": {"Vzz_1e21_V_per_m2": 19.0, "asymmetry": 0.82, "Vzz_axis": "along a", "isotope": "197Au", "quadrupole_coupling_size_MHz": 251, "highest_NQR_line_MHz": 139}, "Au3": {"Vzz_1e21_V_per_m2": 17.0, "asymmetry": 0.49, "Vzz_axis": "along a", "isotope": "197Au", "quadrupole_coupling_size_MHz": 225, "highest_NQR_line_MHz": 117}, "Ge": {"Vzz_1e21_V_per_m2": -4.35, "asymmetry": 0.12, "isotope": "73Ge", "quadrupole_coupling_size_MHz": 20.6, "highest_NQR_line_MHz": 3.43}}}, "structure": {"cell": {"a": 3.921, "b": 4.404, "c": 11.031}, "sites": [["Y", "1a", 0, 0, 0], ["Y", "1b", 0, 0.5, 0.2743], ["Y", "1c", 0.5, 0, 0.4964], ["Y", "1d", 0.5, 0.5, 0.7767], ["Au", "1a", 0, 0, 0.7274], ["Au", "1b", 0, 0.5, 0.5479], ["Au", "1c", 0.5, 0, 0.2208], ["Ge", "1d", 0.5, 0.5, 0.052]], "relaxed_in": "r²SCAN", "starting_structure": "a calculated one from the Alexandria database"}, "ground_state": {"method": "r²SCAN", "program": "dft", "energy_above_hull_meV_per_atom": 22, "magnetic_order": "none"}, "notes_on_the_results": {"notes": ["By Löwdin's projections in the DFT code, Au1's d orbitals hold 9.57 electrons, and dxy + dx²−y² − (dxz + dyz)/2 − dz² is −0.02, with z along the axis of Vzz; Au2's d orbitals hold 9.57 electrons, and dxy + dx²−y² − (dxz + dyz)/2 − dz² is −0.01, with z along the axis of Vzz; Au3's d orbitals hold 9.55 electrons, and dxy + dx²−y² − (dxz + dyz)/2 − dz² is −0.02, with z along the axis of Vzz. These counts move charge from anions to cations, so they compare only between sites with like neighbours, and to about 0.03 electron. A positive imbalance makes Vzz more positive, but uneven p orbitals, which aren't counted, often outweigh it.", "The gradient at Au1, Au2 and Au3 is less sure than the known error says. Those of linear gold(I) were 11 to 38% too small, and those of square-planar gold(III) up to 1.9 mm/s off, most of all where the measured one is near zero.", "At Y1, Y2, Y3, Y4 and Ge, a coarser mesh of k-points may change the gradient by up to a quarter, or by 0.04 × 10²¹ V/m² where it is small.", "Where the asymmetry is near 1, Vzz's sign and axis say little."]}, "run_times": {"this_property": ["r²SCAN single point with electric field gradients (8 atoms, 2,100 k-points): 2.5 min on 4 vCPUs (Intel Xeon).", "r²SCAN single point with electric field gradients on a coarser k-mesh as a check (8 atoms, 960 k-points): 2.2 min on 4 vCPUs (Intel Xeon).", "r²SCAN single point (8 atoms, 432 k-points): 43 s on 4 vCPUs (AMD EPYC).", "Together these used 22 vCPU-minutes."]}}